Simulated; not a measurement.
{"formula": "Zr3N", "space_group": "Cmme", "property": "relaxed structure and formation energy", "method": {"name": "r²SCAN", "program": "dft", "known_error": "On compounds other than oxides and halides in our tests, it missed measured formation enthalpies by 0.06 eV per atom and volumes by 1.6% on average. Its competing phases and elements may have used any of our builds. Put on one zero, their energies agreed within 0.13 meV per atom in nine of ten, but about one magnetic run in fifty ended in another state."}, "notes": ["A learned potential took the relaxation's first steps, and DFT finished it. No distortion of lower symmetry was looked for, except any that an order of spins or orbitals brings, so the crystal may be unstable against one.", "The hull is built from a list of measured and predicted phases of these elements, in the same method. Most of those were relaxed by a learned potential and then loosely by DFT, which in a few left the potential's cell as it was.", "In our tests the cohesive energies of 22 transition metals missed by 0.4 eV per atom on average, and a compound carries its elements' errors in proportion.", "The states at the Fermi level are averaged over about 0.1 eV.", "A label such as Zr1 counts that element's sites, in the structure's order.", "The formation energy is relative to ω-Zr (lower in r²SCAN than its usual form) and N₂ molecules.", "Our list of phases has no other structure of this formula, so none was compared."], "structure": {"cell": {"a": 4.568, "b": 13.799, "c": 9.167}, "sites": [["Zr", "4g", 0, 0.25, 0.1162], ["Zr", "4g", 0, 0.25, 0.6334], ["Zr", "8m", 0, 0.0801, 0.38], ["Zr", "8m", 0, 0.0871, 0.8775], ["N", "8m", 0, 0.0823, 0.6248]], "relaxed_in": "r²SCAN", "before_relaxation": {"source": "a calculated one from the Alexandria database", "space_group": "Cmme", "cell": {"a": 4.592, "b": 13.818, "c": 9.191}, "sites": [["Zr", "4g", 0, 0.25, 0.116], ["Zr", "4g", 0, 0.25, 0.6322], ["Zr", "8m", 0, 0.08, 0.3802], ["Zr", "8m", 0, 0.0865, 0.8784], ["N", "8m", 0, 0.0831, 0.6264]]}}, "values": {"formation_energy_eV_per_atom": -0.975, "energy_above_hull_meV_per_atom": 62, "cohesive_energy_eV_per_atom": 6.44, "band_gap_eV": 0.0, "states_at_fermi_level_per_eV_per_atom": 0.58, "unenhanced_sommerfeld_coefficient_mJ_per_K2_per_mol_of_atoms": 1.37, "density_g_per_cm3": 6.61, "volume_Å3_per_atom": 18.06, "magnetic_order": "none", "dimensions_of_bonding": 3, "is_polar": false, "nearest_neighbours_Å": {"Zr–N": 2.24, "Zr–Zr": 3.12}, "neighbours": {"Zr1": "12 Zr at 3.12 to 3.37 Å [cuboctahedron]", "Zr2": "2 N at 2.31 Å (176° apart) and 12 Zr at 3.17 to 3.35 Å", "Zr3": "4 N (2 at 2.24 and 2 at 2.28 Å) and 12 Zr at 3.12 to 3.37 Å", "Zr4": "1 N at 2.32 Å and 12 Zr at 3.14 to 3.32 Å", "N": "6 Zr at 2.24 to 2.32 Å [NZr₆ octahedron, angles 86 to 93°]"}, "lowest_mixture_of_other_formulas": [{"formula": "Zr4N", "space_group": "Cmce", "share_of_atoms": 0.625, "formation_energy_eV_per_atom": -0.83, "structure_is_from": "Alexandria"}, {"formula": "Zr2N", "space_group": "P4_2/mnm", "share_of_atoms": 0.375, "formation_energy_eV_per_atom": -1.38, "structure_is_from": "the Materials Project"}], "energy_above_that_mixture_meV_per_atom": 62}, "notes_on_the_results": {"notes": ["Through its 2 N, Zr2 shares corners with 10 Zr (Zr–N–Zr 86 to 179°). Through its 4 N, Zr3 shares edges with 5 Zr, and corners with 10 Zr (Zr–N–Zr 91 to 179°). Through its 1 N, Zr4 shares corners with 5 Zr (Zr–N–Zr 86 to 179°).", "The relaxed crystal is itself among the listed phases, one from Alexandria.", "No lower state came from starting with parallel or opposed spins."]}, "run_times": {"relaxation_and_ground_state": ["The learned potential PET-MAD, first guess at the structure, which DFT may not use (16 atoms): 11 s on 4 vCPUs (AMD EPYC).", "r²SCAN single point, 2 runs (16 atoms): 12 s (120 k-points, light settings) and 19 s (45 k-points, spin-polarised) on 4 vCPUs (AMD EPYC).", "r²SCAN single point, 9 runs (16 atoms): from 9 s to 16 s (both of those: 120 k-points, spin-polarised, light settings) on 16 vCPUs (AMD EPYC), summing to 1.9 min.", "r²SCAN relaxation (16 atoms, 144 k-points, 6 steps): 16 s on 16 vCPUs (AMD EPYC).", "r²SCAN single point with band energies (16 atoms, 144 k-points, bands at 166 k-points): 16 s on 16 vCPUs (AMD EPYC).", "Together these used 41 vCPU-minutes."]}}